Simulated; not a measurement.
{"formula": "LaMn5Ge3", "space_group": "Cmcm", "property": "relaxed structure and formation energy", "method": {"name": "r²SCAN", "program": "dft", "known_error": "On magnetic metals in our tests, it missed measured formation enthalpies by 0.08 eV per atom and volumes by 2% on average. Its competing phases and elements may have used any of our builds. Put on one zero, their energies agreed within 0.13 meV per atom in nine of ten, but about one magnetic run in fifty ended in another state."}, "notes": ["A learned potential took the relaxation's first steps, and DFT finished it. No distortion of lower symmetry was looked for, except any that an order of spins or orbitals brings, so the crystal may be unstable against one.", "The hull is built from a list of measured and predicted phases of these elements, in the same method. Most of those were relaxed by a learned potential and then loosely by DFT, which in a few left the potential's cell as it was.", "In our tests the cohesive energies of 22 transition metals missed by 0.4 eV per atom on average, and a compound carries its elements' errors in proportion.", "The states at the Fermi level are averaged over about 0.1 eV.", "A label such as Mn1 counts that element's sites, in the structure's order.", "The formation energy is relative to double hcp La, antiferromagnetic δ-Mn (lower in r²SCAN than its usual form) and diamond Ge.", "Our list of phases has no other structure of this formula, so none was compared.", "A non-collinear magnetic order, of which none was calculated, may be lower.", "r²SCAN can give a metal moments that are too large, or that the real one lacks, and can choose the wrong order.", "r²SCAN's large moments on Mn made several metals' volumes over 5% too large in our tests."], "values": {"formation_energy_eV_per_atom": -0.392, "energy_above_hull_meV_per_atom": 39, "cohesive_energy_eV_per_atom": 3.92, "band_gap_eV": 0.0, "states_at_fermi_level_per_eV_per_atom": 0.56, "unenhanced_sommerfeld_coefficient_mJ_per_K2_per_mol_of_atoms": 1.32, "density_g_per_cm3": 6.48, "volume_Å3_per_atom": 17.97, "magnetic_order": "antiferromagnetic", "kind_of_order_is_decided_in_this_method": true, "net_moment_μB_per_formula_unit": 0.0, "dimensions_of_bonding": 3, "is_polar": false, "nearest_neighbours_Å": {"Mn–Ge": 2.48, "Mn–Mn": 2.59, "La–Ge": 3.16}, "neighbours": {"La": "6 Ge (4 at 3.16 and 2 at 3.33 Å) and 10 Mn at 3.62 to 3.79 Å [1 more Ge at 3.94 Å]", "Mn1": "6 Mn (2 at 2.62 and 4 at 2.78 Å) and 4 Ge at 2.66 Å", "Mn2": "4 Ge (1 at 2.48, 1 at 2.55 and 2 at 2.61 Å), 5 Mn (1 at 2.62, 2 at 2.82 and 2 at 2.90 Å) and 3 La (2 at 3.62 and 1 at 3.67 Å)", "Mn3": "4 Ge at 2.57 Å and 5 Mn (1 at 2.59, 2 at 2.78 and 2 at 2.90 Å)", "Ge1": "6 Mn (2 at 2.55 and 4 at 2.57 Å) and 2 La at 3.33 Å [1 more La at 3.94 Å]", "Ge2": "7 Mn at 2.48 to 2.66 Å and 2 La at 3.16 Å"}, "shortest_distances_of_other_pairs_Å": {"Ge–Ge": 3.45}, "lowest_mixture_of_other_formulas": [{"formula": "LaMn2Ge2", "space_group": "I4/mmm", "share_of_atoms": 0.556, "formation_energy_eV_per_atom": -0.653, "structure_is_from": "the Materials Project"}, {"formula": "Mn5Ge2", "space_group": "Ibam", "share_of_atoms": 0.259, "formation_energy_eV_per_atom": -0.169, "structure_is_from": "the Materials Project"}, {"formula": "Mn4Ge", "space_group": "I4/m", "share_of_atoms": 0.185, "formation_energy_eV_per_atom": -0.132, "structure_is_from": "our own calculations"}], "energy_above_that_mixture_meV_per_atom": 39}, "structure": {"cell": {"a": 4.049, "b": 13.183, "c": 12.123}, "sites": [["La", "4c", 0, 0.1704, 0.25], ["Mn", "4a", 0, 0, 0], ["Mn", "8f", 0, 0.1929, 0.5519], ["Mn", "8f", 0, 0.4409, 0.1433], ["Ge", "4c", 0, 0.8715, 0.25], ["Ge", "8f", 0, 0.3807, 0.5583]], "relaxed_in": "r²SCAN", "before_relaxation": {"source": "a calculated one from the Alexandria database", "space_group": "Cmcm", "cell": {"a": 3.87, "b": 12.488, "c": 12.046}, "sites": [["La", "4c", 0, 0.165, 0.25], ["Mn", "4a", 0, 0, 0], ["Mn", "8f", 0, 0.1898, 0.554], ["Mn", "8f", 0, 0.4362, 0.1375], ["Ge", "4c", 0, 0.8836, 0.25], ["Ge", "8f", 0, 0.3818, 0.558]]}}, "run_times": {"relaxation_and_ground_state": ["The learned potential PET-OMat, first guess at the structure, which DFT may not use (18 atoms): 10 s on 4 vCPUs (Intel Xeon).", "r²SCAN single point (18 atoms, 40 k-points, spin-polarised): 35 s on 4 vCPUs (Intel Xeon).", "r²SCAN single point, 82 runs (spin-polarised): from 17 s (18 atoms, 180 k-points, light settings) to 1.9 min (18 atoms, 324 k-points) on 16 vCPUs, summing to 66 min.", "r²SCAN relaxation, 8 runs (spin-polarised): from 35 s (18 atoms, 180 k-points, 2 steps) to 2.9 min (18 atoms, 180 k-points, 6 steps) on 16 vCPUs, summing to 12 min.", "r²SCAN single point with band energies (36 atoms, 162 k-points, bands at 99 k-points, spin-polarised): 1.8 min on 16 vCPUs (AMD EPYC).", "Together these used 21 vCPU-hours."]}}